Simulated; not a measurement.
{"formula": "MnAu8Ga2", "space_group": "P-1", "property": "magnetic ground state among collinear orders", "method": {"name": "r²SCAN", "program": "dft", "known_error": "On metals of V to Ni other than oxides and halides in our tests, it told rightly whether a magnet has a net moment or is an antiferromagnet in 82 of 96, made strong magnets' net moments 14% too large on average, and gave moments to 13 of 22 that have no magnetic order. Its competing phases and elements may have used any of our builds. Put on one zero, their energies agreed within 0.13 meV per atom in nine of ten, but about one magnetic run in fifty ended in another state."}, "notes": ["The moments are spins alone, and a site's is that within a sphere whose radius is about 0.4 of its atom's shortest bond.", "The values with spin–orbit coupling rest on a further run, with no atom moved and the spins started along c. All the others leave it out.", "Moments that are too large can reverse the polarisation's sign, as they do in iron.", "In our tests r²SCAN made most magnetic metals' net moments too large, a few by over half. A weak moment can be several times too large, and even a large one may not be real."], "caution": "Some of these results are doubtful; see the notes after them.", "structure": {"cell": {"a": 4.853, "b": 6.149, "c": 7.399, "alpha": 109.13, "beta": 106.62, "gamma": 98}, "sites": [["Mn", "1a", 0, 0, 0], ["Au", "2i", 0.1817, 0.962, 0.3792], ["Au", "2i", 0.2124, 0.4402, 0.3359], ["Au", "2i", 0.2895, 0.648, 0.044], ["Au", "2i", 0.3775, 0.8661, 0.7672], ["Ga", "2i", 0.2652, 0.3774, 0.6809]], "relaxed_in": "r²SCAN", "starting_structure": "a calculated one from the Alexandria database"}, "values": {"magnetic_order": "ferromagnetic", "kind_of_order_is_decided_in_this_method": false, "net_moment_μB_per_formula_unit": 4.62, "magnetisation_T": 0.28, "site_moments_μB": {"Mn": 4.35}, "spin_polarisation_at_fermi_level_percent": -6, "with_spin_orbit": {"sizes_of_spin_moments_μB": {"Mn": 4.35}, "net_spin_moment_μB_per_formula_unit": 4.65}, "without_it_on_the_same_k_points": {"sizes_of_spin_moments_μB": {"Mn": 4.36}, "net_spin_moment_μB_per_formula_unit": 4.66}, "list_of_orders": [{"order": "parallel spins", "energy_meV_per_magnetic_atom": 0}, {"order": "spins opposed in none of the Mn–Mn pairs at 4.85 Å, all at 6.18 Å and none at 7.39 Å", "energy_meV_per_magnetic_atom": 0.1}, {"order": "spins opposed in none of the Mn–Mn pairs at 4.85 Å, none at 6.18 Å and all at 7.39 Å", "energy_meV_per_magnetic_atom": 2.0}, {"order": "spins opposed in none of the Mn–Mn pairs at 4.85 Å, all at 6.18 Å and all at 7.39 Å", "energy_meV_per_magnetic_atom": 5.6}, {"order": "spins opposed in all of the Mn–Mn pairs at 4.85 Å, none at 6.18 Å and all at 7.39 Å", "energy_meV_per_magnetic_atom": 10.3}]}, "ground_state": {"method": "r²SCAN", "program": "dft", "energy_above_hull_meV_per_atom": 32}, "notes_on_the_results": {"notes": ["By their coarse meshes of k-points, the list's energies can be several meV off.", "The polarisation is averaged over about 0.1 eV, and is negative since it favours the minority spin.", "The magnetic order is undecided, since the lowest states are too close to rank with confidence. One of them has opposed spins and no net moment, and the values are for another.", "This is the lowest state found from nine collinear starts. The list's distances and energies, per Mn, are from rougher runs with fewer k-points, on the structure relaxed from parallel spins. With the two compared states relaxed and with the full k-points, the best other state lies 0.1 meV per Mn higher. The list leaves out further states, from +10.7 up."]}}